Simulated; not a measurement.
{"formula": "TeO2", "space_group": "P-1", "property": "Seebeck coefficient against doping and temperature", "of": {"carriers": "electrons"}, "method": {"name": "Boltzmann equation at a constant relaxation time, on HSE06's bands with spin–orbit coupling, as our own script fitted them to its levels and r²SCAN's", "program": "The DFT code and BoltzTraP2 26.3.1", "known_error": "In our only tests with gaps over 1 eV in r²SCAN, on three oxides and TiCoSb, whose gaps reach 2.2 eV, it fell short of all 14 measured coefficients, typically by a third."}, "notes": ["BoltzTraP2 interpolated the bands from 435 k-points that symmetry leaves distinct, and misses further points near the edges by about 1 meV.", "Each mass is that of one parabolic band with as many electrons and the same conductivity or Seebeck coefficient.", "The values without an axis are for grains of all orientations side by side. In so low a symmetry the axes are the conductivity's principal ones, which are found anew at each doping and temperature.", "While one sign of carrier conducts, the coefficient depends on how the relaxation time changes with energy, and not on its length. The second set of values has scattering in proportion to the density of states, which in doped crystals missed measurements by more, nearly always falling short, and sometimes had the wrong sign.", "The highest power factor is sought among the dopings of 10¹⁷ to 10²¹ per cm³ that give the coefficient the carriers' own sign, and leave the Fermi level within 0.5 eV of the gap.", "Doping only moves the Fermi level in the static crystal's bands, which is crude at 10²¹ per cm³. Phonon drag and polarons are left out, and whether the crystal can be so doped or so heated isn't calculated.", "The remaining notes are on the crystal's structure and ground state.", "The gap in r²SCAN is typically 20 to 30% too narrow, by our tests."], "caution": "The crystal's structure or ground state is in some doubt; see the notes after the results.", "structure": {"cell": {"a": 5.794, "b": 7.071, "c": 7.866, "alpha": 73.79, "beta": 93.96, "gamma": 69.18}, "sites": [["Te", "2i", 0.0424, 0.4615, 0.2504], ["Te", "2i", 0.2472, 0.8218, 0.9763], ["Te", "2i", 0.3876, 0.8699, 0.4121], ["O", "2i", -0.0259, 0.8538, 0.1124], ["O", "2i", 0.0949, 0.1718, 0.2648], ["O", "2i", 0.2548, 0.497, 0.0793], ["O", "2i", 0.282, 0.4056, 0.4534], ["O", "2i", 0.3924, 0.9833, 0.6323], ["O", "2i", 0.4647, 0.8177, 0.1709]], "relaxed_in": "r²SCAN", "starting_structure": "a calculated one from the Open Quantum Materials Database"}, "values": {"net_doping_per_cm3": [1e+18, 1e+19, 1e+20, 1e+21], "seebeck_coefficient_microvolt_per_K": {"300 K": [-604, -408, -228, -83], "600 K": [-708, -510, -314, -129], "900 K": [-747, -548, -351, -156]}, "seebeck_coefficient_with_scattering_by_density_of_states_microvolt_per_K": {"300 K": [-491, -296, -121, -49], "600 K": [-626, -429, -239, -100], "900 K": [-697, -499, -304, -133]}, "seebeck_coefficient_by_axis_microvolt_per_K": {"best conducting": {"300 K": [-607, -411, -232, -89], "600 K": [-712, -514, -318, -131], "900 K": [-747, -549, -351, -154]}, "second": {"300 K": [-604, -408, -226, -72], "600 K": [-702, -504, -308, -124], "900 K": [-744, -546, -348, -156]}, "third": {"300 K": [-593, -397, -217, -79], "600 K": [-703, -505, -310, -132], "900 K": [-751, -553, -356, -166]}}, "conductivity_over_relaxation_time_1e18_per_ohm_m_s": {"300 K": [0.029, 0.28, 2.7, 20], "600 K": [0.021, 0.21, 2.0, 17], "900 K": [0.017, 0.17, 1.7, 15]}, "conductivity_over_relaxation_time_by_axis_1e18_per_ohm_m_s": {"best conducting": {"300 K": [0.049, 0.48, 4.6, 36], "600 K": [0.037, 0.37, 3.6, 31], "900 K": [0.03, 0.3, 3.0, 26]}, "second": {"300 K": [0.025, 0.25, 2.3, 16], "600 K": [0.017, 0.17, 1.7, 14], "900 K": [0.014, 0.14, 1.4, 12]}, "third": {"300 K": [0.012, 0.12, 1.1, 7.5], "600 K": [0.0084, 0.084, 0.81, 6.5], "900 K": [0.0068, 0.068, 0.67, 5.9]}}, "fermi_level_above_the_conduction_band_bottom_eV": {"300 K": [-0.11, -0.05, 0.02, 0.12], "600 K": [-0.29, -0.17, -0.05, 0.1], "900 K": [-0.5, -0.32, -0.14, 0.07]}, "conductivity_mass_in_electron_masses": {"300 K": [0.99, 0.99, 1.1, 1.4], "600 K": [1.4, 1.4, 1.4, 1.7], "900 K": [1.7, 1.7, 1.7, 1.9]}, "seebeck_mass_in_electron_masses": {"300 K": [2.4, 2.4, 2.6, 2.9], "600 K": [2.6, 2.6, 2.6, 2.5], "900 K": [2.4, 2.4, 2.4, 2.1]}, "highest_power_factor_over_relaxation_time_1e10_W_per_m_K2_s": {"300 K": 18, "600 K": 31, "900 K": 37}, "doping_at_that_power_factor_per_cm3": {"300 K": 4e+20, "600 K": 5e+20, "900 K": 7e+20}, "seebeck_coefficient_at_that_power_factor_microvolt_per_K": {"300 K": -141, "600 K": -177, "900 K": -185}, "gap_of_these_bands_eV": 3.76}, "ground_state": {"method": "r²SCAN", "program": "dft", "energy_above_hull_meV_per_atom": 27, "magnetic_order": "none"}, "notes_on_the_results": {"notes": ["The bands are r²SCAN's, corrected by a fit to HSE06's own levels at 40 k-points. Near the edges the fit misses a point that is left out of it by about 2 meV, on average.", "The bands have a gap of 3.76 eV, against a gap of 3.07 eV in r²SCAN with spin–orbit coupling.", "Within 0.3 eV of their bottom, the conduction bands have minima at a point near k = (0.11, −0.32, 0.04) (2 valleys), at a point near k = (0.07, 0.08, 0.21) (2 valleys, 0.05 eV higher) and at the zone-boundary point k = (0.5, 0.5, 0.5) (one valley, 0.07 eV higher). Here k is in the reciprocal axes of the conventional cell. Valleys with a barrier of under 15 meV between them count as one.", "The remaining notes are on the crystal's structure and ground state.", "The crystal's relaxation moved far from the starting structure.", "The crystal lies 27 meV per atom above another structure of this formula, a measured one (COD 1520934) in space group P2_12_12_1, whose strongest bonds, judged by their lengths, form a three-dimensional network.", "Another structure of this formula, a measured one (COD 1530871) in space group P4_32_12, whose strongest bonds, judged by their lengths, form a three-dimensional network, lies 26 meV per atom below the crystal."]}, "run_times": {"this_property": ["r²SCAN+SOC single point with band energies, 9 runs (18 atoms, 36 k-points): from 21 s (bands at 24 k-points) to 81 s (bands at 76 k-points) on 16 vCPUs, summing to 7.5 min.", "Gaussian-process model of a hybrid's correction to the bands, 3 runs: 2 s each on 4 vCPUs (AMD EPYC), summing to 6 s.", "HSE06+SOC single point with band energies, 3 runs (18 atoms, 18 k-points, light settings): from 1.7 min (bands at 12 k-points) to 2.5 min (bands at 9 k-points) on 32 vCPUs (Intel Xeon), summing to 6.5 min.", "BoltzTraP2, band interpolation and Boltzmann transport (18 atoms, 9 bands, 435 irreducible k-points): 8 s on 4 vCPUs (AMD EPYC).", "BoltzTraP2, band interpolation and search for valleys (18 atoms, 9 bands, 435 irreducible k-points): 4 s on 4 vCPUs (AMD EPYC).", "Together these used 5.5 vCPU-hours."]}}